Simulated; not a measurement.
{"formula": "Cu2AuInS4", "space_group": "I-42m", "property": "Mössbauer parameters", "of": {"nucleus": "197Au"}, "method": {"name": "r²SCAN", "program": "dft", "known_error": "Those of linear gold(I) were 11 to 38% too small, and those of square-planar gold(III) up to 1.9 mm/s off, most of all where the measured one is near zero."}, "notes": ["Spin–orbit coupling is left out, which can move the gradients at and beside Au and In. In our tests it moved some heavy elements' by next to nothing, and Bi's in Bi₂Se₃ by over half."], "values": {"sites": {"Au": {"isomer_shift_mm_per_s": null, "quadrupole_splitting_mm_per_s": -0.27, "Vzz_1e21_V_per_m2": -2.54, "asymmetry": 0, "Vzz_axis": "along c"}}}, "structure": {"cell": {"a": 5.425, "c": 11.074}, "sites": [["Cu", "4d", 0, 0.5, 0.25], ["Au", "2a", 0, 0, 0], ["In", "2b", 0, 0, 0.5], ["S", "8i", 0.2464, 0.2464, 0.1402]], "relaxed_in": "r²SCAN", "starting_structure": "a calculated one from the Alexandria database"}, "ground_state": {"method": "r²SCAN", "program": "dft", "energy_above_hull_meV_per_atom": 94, "magnetic_order": "none"}, "notes_on_the_results": {"notes": ["The parameters are for atoms at rest. Velocities are for the γ ray of 77.3 keV. The splitting has the sign of eQVzz, for the ground level's tabulated quadrupole moment Q of +547 mb (Stone, IAEA, INDC(NDS)-0833, 2021).", "At Au the isomer shift comes out as −0.94 mm/s.", "By Löwdin's projections in the DFT code, Au's d orbitals hold 9.61 electrons, and dxy + dx²−y² − (dxz + dyz)/2 − dz² is +0.06, with z along the axis of Vzz. These counts move charge from anions to cations, so they compare only between sites with like neighbours, and to about 0.03 electron. A positive imbalance makes Vzz more positive, but uneven p orbitals, which aren't counted, often outweigh it.", "The isomer shift is against a source in Pt, from the density at the nucleus by a straight line that is fitted to the measured shifts of 12 sites. It misses those by nearly a fifth of their range, so the shift isn't given as a value."]}, "run_times": {"this_property": ["r²SCAN single point with electric field gradients (8 atoms, 15×15×15 k-mesh): 3.0 min on 4 vCPUs (Intel Xeon).", "r²SCAN single point with electric field gradients on a coarser k-mesh as a check (8 atoms, 1,152 k-points): 42 s on 4 vCPUs (Intel Xeon).", "r²SCAN single point (8 atoms, 600 k-points): 17 s on 4 vCPUs (AMD EPYC).", "Together these used 16 vCPU-minutes."]}}